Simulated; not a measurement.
{"formula": "TaSe2", "space_group": "P-3m1", "property": "lattice thermal conductivity", "of": {"temperature_K": 300}, "method": {"name": "the phonons' Boltzmann equation by relaxation times, with three-phonon and isotope scattering but none by electrons, and wave-like tunnelling between branches, on forces from r²SCAN+rVV10", "program": "The DFT code and phono3py 4.13, with our own scripts for the force constants", "known_error": "In our tests near 300 K, some in PBEsol, crystals that were too anharmonic for this method or had imaginary modes came out at 0.3 to 4 times the measured value."}, "notes": ["The supercells' electrons are smeared by 0.2 eV, which weakens any anomaly that comes from the Fermi surface.", "Wavevectors q are in the reciprocal axes of the conventional cell.", "The values leave out spin–orbit coupling."], "caution": "Some of these results are doubtful; see the notes after them.", "structure": {"cell": {"a": 3.485, "c": 6.306}, "sites": [["Ta", "1a", 0, 0, 0], ["Se", "2d", "1/3", "2/3", 0.2592]], "relaxed_in": "r²SCAN+rVV10", "starting_structure": "a calculated one from the Materials Project"}, "values": {"conductivity_W_per_m_K": null}, "ground_state": {"method": "r²SCAN+rVV10", "program": "dft", "energy_above_hull_meV_per_atom": 28, "magnetic_order": "none"}, "notes_on_the_results": {"notes": ["The conductivity isn't settled, since the fitted force constants give imaginary phonons, among them one of 58i cm⁻¹ at q = (0, 2/7, 4/13) (in the Brillouin zone of P-3m1), moving the atoms mostly perpendicular to c, with 81% of its kinetic energy on Ta and 19% on Se. That may be the fit's error or a real instability.", "With the imaginary modes simply left out, phono3py gives 1.1 W/(m K) at 300 K, as a mean over directions, with principal values from 0.25 to 1.5. That is by relaxation times and tunnelling, and without four-phonon scattering. It may be far off, and counts as no value. In our test in DFT, five real crystals with modes of up to 110i cm⁻¹ came out at 0.3 to 1.9 times their measured conductivities.", "In r²SCAN+rVV10 the crystal has no gap, or one of under 0.1 eV. Heat that electrons carry, which is most of a good metal's, is left out, and so is their scattering of phonons. In our test, InAs, InSb and black phosphorus, whose calculated gaps are under 0.1 eV, came within 13% of their measured conductivities. Cu, TiC and θ-TaN came within 15% of the lattice's part in published calculations that have that scattering, but W was 4 times as high. Al was about 2 to 3.5 times as high as published even without it. TiN, HfN, TaC and NbC, which were checked for their high values, were 4 to 9 times as high as published lattice parts.", "A separate calculation of its harmonic spectrum, by frozen waves, found no imaginary mode at its own wavevectors.", "The remaining notes are on the crystal's structure and ground state.", "The crystal lies 28 meV per atom above another structure of this formula, a measured one (COD 2310532) in space group P6_3/mmc."]}, "run_times": {"this_property": ["Drawing of randomly displaced supercells: 1 s on 4 vCPUs (AMD EPYC).", "r²SCAN+rVV10 single point, 100 runs: from 11 s (18 atoms, 48 k-points) to 63 s (27 atoms, 36 k-points) on 16 vCPUs, summing to 38 min.", "phono3py, harmonic phonons, after a fit of force constants to given forces (3 atoms, 5,733 q-points): 5 s on 16 vCPUs (AMD EPYC).", "phono3py, phonon Boltzmann transport by relaxation times with three-phonon scattering, after a fit of force constants to given forces (3 atoms, 5,733 q-points): 4.6 min on 16 vCPUs (AMD EPYC).", "Together these used 11 vCPU-hours."]}}